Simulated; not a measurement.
{"formula": "Y5Si3", "space_group": "P6_3/mcm", "property": "surface energy and work function", "of": {"face": "(1 0 -1 1)", "termination": "half a plane of Y, with Si at 0.72 Å, Y at 0.83 Å, YSi at 1.24 Å, Y at 1.64 Å, Si at 1.75 Å and 2 Y at 2.44 Å beneath it as cut"}, "method": {"name": "r²SCAN on a slab", "program": "dft", "known_error": "In our r²SCAN tests, work functions were 0.2 eV too low on average and up to 0.7 (37 faces of 16 crystals), and five elements' mean surface energies within 21% of measurement; compounds' are untested."}, "notes": ["The surface stress is rough: in our test on one face of a metal, it went from 0.8 to 1.9 N/m with the mesh and the thickness.", "The cut leaves half of one plane on each side, and a face that ends in a whole plane can have very different values.", "The cut breaks 19.5 Y–Si (2.91 to 3.44 Å) and 14.6 Y–Y (3.20 to 3.64 Å) bonds per nm², for the two new faces together.", "The slab is bare and stoichiometric. A learned potential (PET-OMat) chose its cut and starting positions, from which r²SCAN relaxed it, with its middle held. A reconstruction may have been missed, and no other thickness was tried."], "caution": "The crystal's structure or ground state is in some doubt; see the notes after the results.", "values": {"surface_energy_J_per_m2": 1.39, "work_function_eV": 3.07, "tensile_surface_stress_averaged_over_directions_N_per_m": 0.9, "outer_atoms_move_out_from_slab_middle_A": {"Y": -0.33}}, "measured": ["Measured on Y5Si3 (P63/mcm): work function 3.5 eV."], "structure": {"cell": {"a": 8.455, "c": 6.401}, "sites": [["Y", "4d", "1/3", "2/3", 0], ["Y", "6g", 0.2435, 0, 0.25], ["Si", "6g", 0.6062, 0, 0.25]], "relaxed_in": "r²SCAN", "starting_structure": "a calculated one from the Materials Project", "slab": {"atoms": 48, "thickness_A": 14.5, "surface_cell": {"a": 8.45, "b": 10.6, "gamma": 66.5}}}, "ground_state": {"method": "r²SCAN", "program": "dft", "energy_above_hull_meV_per_atom": 0, "magnetic_order": "none"}, "notes_on_the_results": {"notes": ["Another cut of this face gives 1.38 J/m², as the mean of its two sides.", "The remaining notes are on the crystal's structure and ground state.", "Learned potentials relaxed some other structures of this formula and put them higher, and DFT didn't calculate them, so one may still be lower."]}, "run_times": {"this_property": ["The learned potential PET-OMat, first guess at the structure, which DFT may not use (16 atoms): 9 s on 4 vCPUs (Intel Xeon).", "The learned potential PET-OMat, screening and relaxations of candidate slabs, 3 runs (at most 112 atoms): from 69 s (1 face) to 5.2 min (12 faces) on 16 vCPUs (AMD EPYC), summing to 7.7 min.", "r²SCAN relaxation in a fixed cell, 5 runs (cell with vacuum): from 96 s (32 atoms, 25 k-points, 5 steps) to 18 min (48 atoms, 20 k-points, 7 steps) on 16 vCPUs, summing to 38 min.", "r²SCAN single point, 8 runs: from 11 s (16 atoms, 539 k-points) to 4.2 min (48 atoms, 42 k-points, cell with vacuum) on 16 vCPUs, summing to 12 min.", "Together these used 15 vCPU-hours.", "These runs were for 5 cuts of its faces together."]}}